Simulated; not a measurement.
{"formula": "Y6PtP2Se3", "space_group": "C2/m", "property": "orbital make-up of the electronic states", "method": {"name": "r²SCAN, with Löwdin's projections of the states", "program": "our DFT code", "known_error": "In our tests on 61 crystals, our DFT code and VASP agreed within 0.05 eV on a centre and 1 point on a share nine times in ten, but another choice of orbitals often changes a share by 10 to 60% of itself, and typically moves a centre by 0.1 eV, or by 0.3 for an early metal's d and 0.7 for a metal's p."}, "notes": ["Our DFT code projects the states on free atoms' orbitals, made orthogonal by Löwdin's method, and our own script averages over energy, so counts and shares are approximate.", "A shell's centre is the mean energy of the middle 80% of its filled states, over all its element's atoms, and its marks are the means around their 10% and 90% points. Its count includes its share of the bonds, so a formally empty shell has one too.", "Energies are from the Fermi level, and states are counted down to −12 eV, or −17 for Y 4d, P 3p and Se 4p. A shell may have gaps between its marks, so its centre is a mean and needn't be a level. Weight in a distant band can pull a mark far out, and the centre too.", "Densities of states are of both spins, and are converged to about 5%, except beside narrow peaks and in dips. Those at the Fermi level are averaged over about 0.1 eV, so beside a steep edge they take in its tail.", "The rest of the states lies in shells that aren't named, such as most elements' outer s, or in no orbital, as between the atoms. Most metals' empty p shells aren't projected on, so their neighbours' counts and shares take in part of that weight.", "The d shell of Y is wide enough to take in part of the neighbours' states, so its weight in the filled states and at the Fermi level can be too high.", "These states are calculated without spin–orbit coupling, which would split Pt 5d and Se 4p."], "values": {"filled_shells": {"Y 4d": {"electrons_per_atom": 2.0, "centre_eV": null, "lower_mark_eV": null, "upper_mark_eV": -0.3}, "Pt 5d": {"electrons_per_atom": 9.0, "centre_eV": -3.71, "lower_mark_eV": -4.3, "upper_mark_eV": -3.0}, "P 3p": {"electrons_per_atom": 4.0, "centre_eV": -3.2, "lower_mark_eV": -4.5, "upper_mark_eV": -2.5}, "Se 4p": {"electrons_per_atom": 4.7, "centre_eV": -4.53, "lower_mark_eV": -5.6, "upper_mark_eV": -3.2}}, "states_at_the_fermi_level_per_eV_per_atom": 0.47, "mean_states_per_eV_per_atom_in_ranges_from_the_fermi_level": {"−1.5 to 0 eV": 0.22, "−0.3 to 0 eV": 0.43, "0 to 0.3 eV": 0.46, "0 to 1.5 eV": 0.45}, "shares_at_the_fermi_level_percent": {"Y 4d": 76, "Se 4p": 4, "P 3p": 3, "Pt 5d": 2, "the rest": 15}, "states_at_the_fermi_level_per_eV_per_atom_of_its_element": {"Y 4d": 0.71, "Pt 5d": 0.1, "P 3p": 0.072, "Se 4p": 0.084}}, "structure": {"cell": {"a": 17.864, "b": 4.022, "c": 8.199, "beta": 103.8}, "sites": [["Y", "4i", 0.165, 0, 0.0953], ["Y", "4i", 0.1715, 0, 0.5717], ["Y", "4i", 0.4957, 0, 0.7613], ["Pt", "2a", 0, 0, 0], ["P", "4i", 0.3323, 0, 0.6646], ["Se", "2c", 0, 0, 0.5], ["Se", "4i", 0.3316, 0, 0.1688]], "relaxed_in": "r²SCAN", "starting_structure": "a calculated one from the Alexandria database"}, "ground_state": {"method": "r²SCAN", "program": "our DFT code", "energy_above_hull_meV_per_atom": 37, "magnetic_order": "none"}, "notes_on_the_results": {"notes": ["Part of Y 4d lies far down, among the s bands, which pull its lower mark down to −8.7 eV, and can pull its centre too, which comes out at −3.30 eV, so neither is given as a value.", "Within 1.5 eV of the Fermi level the density of states, per eV and atom and averaged over about 0.1 eV, is highest (0.53) at +0.95 eV. Unaveraged, it is under 0.002, as in a gap or a very light band, from about −1.98 to −0.98 eV."]}, "run_times": {"this_property": ["Our DFT code, r²SCAN single point with density of states (12 atoms, 405 k-points, 2,601-point k-mesh for the density of states): 99 s on 16 vCPUs (AMD EPYC)."]}}